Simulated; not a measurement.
{"formula": "Li3Ba2US6", "space_group": "C2/m", "property": "electric field gradients and quadrupole couplings", "method": {"name": "r²SCAN+rVV10", "program": "dft", "known_error": "In our tests on 74 crystals, none a known magnet or with a U, 83 quadrupole couplings lay typically 10% from the measured ones, but small ones can be far off, and in four salts with nearly degenerate d orbitals Fe's Mössbauer splittings were mostly 1.6 to 3 times too large."}, "notes": ["The gradients are for atoms at rest. Vzz is the tensor's principal value of largest size. A coupling is the size of eQVzz/h, for the isotope's tabulated quadrupole moment Q (Stone, IAEA, INDC(NDS)-0833, 2021). A site's number counts its element's sites in the structure's order.", "Spin–orbit coupling is left out, which can move the gradients at and beside U. In our tests it moved some heavy elements' by next to nothing, and Bi's in Bi₂Se₃ by over half.", "The gradients are those of the magnetic state, whose order, uneven filling of the orbitals or slight distortion can give a site a gradient or an asymmetry that the structure's symmetry forbids. Where it makes a site's atoms differ, the largest is given. An NQR line leaves out the hyperfine field of that order, which would split it.", "The remaining notes are on the crystal's structure and ground state.", "A partly filled 5f shell has several states in r²SCAN, and a calculation can end in one that is up to 0.1 eV per atom above the lowest, with another gap and another ranking of the magnetic orders.", "The ground state's moments on uranium are the spins alone, without the orbital moments that spin–orbit coupling brings. The real moments on uranium, and their order, may be quite different, or they may vanish.", "r²SCAN puts the filled 5f levels of uranium too high and the empty ones too low, so the real gap may be much wider than r²SCAN's.", "With spin–orbit coupling a gap in r²SCAN+rVV10 is usually too narrow, so it needn't be nearer the real one than the gap without.", "r²SCAN+rVV10 can choose the wrong magnetic order, or give one to a crystal that really has none."], "caution": "Some of these results are doubtful; see the notes after them.", "structure": {"cell": {"a": 7.198, "b": 13.659, "c": 6.373, "beta": 110.41}, "sites": [["Li", "2a", 0, 0, 0], ["Li", "4g", 0, 0.3918, 0], ["Ba", "4h", 0, 0.176, 0.5], ["U", "2d", 0, 0.5, 0.5], ["S", "4i", 0.2629, 0, 0.7315], ["S", "8j", 0.217, 0.3634, 0.7677]], "relaxed_in": "r²SCAN+rVV10", "starting_structure": "a calculated one from the Alexandria database"}, "values": {"sites": {"Li1": {"Vzz_1e21_V_per_m2": 0.106, "asymmetry": 0.44, "Vzz_axis": "at 83° to its shortest bond (to S)", "isotope": "7Li", "quadrupole_coupling_size_MHz": 0.102, "highest_NQR_line_MHz": 0.053}, "Li2": {"Vzz_1e21_V_per_m2": -0.11, "asymmetry": 1.0, "isotope": "7Li", "quadrupole_coupling_size_MHz": 0.106, "highest_NQR_line_MHz": 0.061}, "Ba": {"Vzz_1e21_V_per_m2": -6.75, "asymmetry": 0.88, "isotope": "137Ba", "quadrupole_coupling_size_MHz": 38.5, "highest_NQR_line_MHz": 21.6}, "U": {"Vzz_1e21_V_per_m2": null}, "S1": {"Vzz_1e21_V_per_m2": -0.53, "asymmetry": 0.09, "isotope": "33S", "quadrupole_coupling_size_MHz": 0.893, "highest_NQR_line_MHz": 0.447}, "S2": {"Vzz_1e21_V_per_m2": 0.65, "asymmetry": 0.78, "isotope": "33S", "quadrupole_coupling_size_MHz": 1.09, "highest_NQR_line_MHz": 0.6}}}, "ground_state": {"method": "r²SCAN+rVV10", "program": "dft", "energy_above_hull_meV_per_atom": 65, "magnetic_order": "antiferromagnetic"}, "notes_on_the_results": {"notes": ["In 10²¹ V/m², Vzz comes out as +1.72 (asymmetry 0.68) at U. That isn't given as a value, since the f shell may be partly filled, and this calculation can't be relied on for which of its orbitals are filled.", "Where the asymmetry is near 1, Vzz's sign and axis say little."]}, "run_times": {"this_property": ["r²SCAN+rVV10 single point with electric field gradients (24 atoms, 80 k-points, spin-polarised): 86 s on 16 vCPUs (Intel Xeon)."]}}